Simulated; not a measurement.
{"formula": "BaLa2Sc2O7", "space_group": "P4_2/mnm", "property": "orbital make-up of the electronic states", "method": {"name": "r²SCAN, with Löwdin's projections of the states", "program": "our DFT code", "known_error": "In our tests on 61 crystals, our DFT code and VASP agreed within 0.05 eV on a centre and 1 point on a share nine times in ten, but another choice of orbitals often changes a share by 10 to 60% of itself, and typically moves a centre by 0.1 eV, or by 0.3 for an early metal's d and 0.7 for a metal's p."}, "notes": ["Our DFT code projects the states on free atoms' orbitals, made orthogonal by Löwdin's method, and our own script averages over energy, so counts and shares are approximate.", "A shell's centre is the mean energy of the middle 80% of its filled states, over all its element's atoms, and its marks are the means around their 10% and 90% points. Its count includes its share of the bonds, so a formally empty shell has one too.", "What a shell has below the lowest energy that is counted, as in the 2s bands of N, O and F, is left out, so its count can be short.", "Energies are from the valence-band top, and states are counted down to −12 eV, or −17 for Ba 5p. A shell may have gaps between its marks, so its centre is a mean and needn't be a level. Weight in a distant band can pull a mark far out, and the centre too.", "The shares of the highest filled and the lowest empty state are means over any states that are degenerate with them. Those within 0.3 eV can differ, since a flatter band nearby can outweigh that state.", "The rest of the states lies in shells that aren't named, such as most elements' outer s, or in no orbital, as between the atoms. Most metals' empty p shells aren't projected on, so their neighbours' counts and shares take in part of that weight.", "The empty d shell of Ba is projected on for the shares, and not for the counts.", "The d shells of Ba, La and Sc are wide enough to take in part of the neighbours' states, so their weight in the filled states can be too high.", "The f shell of La is empty in the free atom, so its count is mixed in from other states, and its weight in the filled states depends much on the projection.", "r²SCAN puts the empty f levels of La too low, so their share of the lowest empty states can be too high.", "These states are calculated without spin–orbit coupling, which would split Ba 5p.", "The remaining notes are on the crystal's structure and ground state.", "The gap in r²SCAN is typically 20 to 30% too narrow, by our tests."], "structure": {"cell": {"a": 5.824, "c": 20.665}, "sites": [["Ba", "4f", 0.2417, 0.2417, 0], ["La", "8j", 0.23, 0.23, 0.1836], ["Sc", "8j", 0.2443, 0.2443, 0.4007], ["O", "4e", 0, 0, 0.0941], ["O", "4e", 0, 0, 0.3759], ["O", "4g", 0.2814, 0.7186, 0], ["O", "8h", 0, 0.5, 0.11], ["O", "8j", 0.305, 0.305, 0.2921]], "relaxed_in": "r²SCAN", "starting_structure": "a calculated one from the Materials Project"}, "values": {"filled_shells": {"Ba 5p": {"electrons_per_atom": 5.9, "centre_eV": -10.63, "lower_mark_eV": -10.8, "upper_mark_eV": -9.9}, "La 5d": {"electrons_per_atom": 1.2, "centre_eV": -1.91, "lower_mark_eV": -2.8, "upper_mark_eV": -0.8}, "La 4f": {"electrons_per_atom": 0.2, "centre_eV": -1.09, "lower_mark_eV": -2.4, "upper_mark_eV": -0.3}, "Sc 3d": {"electrons_per_atom": 1.2, "centre_eV": -2.05, "lower_mark_eV": -2.9, "upper_mark_eV": -1.0}, "O 2p": {"electrons_per_atom": 5.0, "centre_eV": -1.43, "lower_mark_eV": -2.7, "upper_mark_eV": -0.3}}, "shares_within_0.3_eV_of_the_valence_band_top_percent": {"O 2p": 92, "La 5d": 2, "La 4f": 1, "Sc 3d": 1, "Ba 5d": 1, "the rest": 3}, "shares_within_0.3_eV_of_the_conduction_band_bottom_percent": {"La 5d": 32, "Sc 3d": 31, "La 4f": 22, "O 2p": 4, "Ba 5d": 3, "the rest": 8}, "shares_of_the_highest_filled_state_percent": {"O 2p": 91, "La 5d": 2, "La 4f": 1, "Ba 5d": 1, "Sc 3d": 1, "the rest": 4}, "shares_of_the_lowest_empty_state_percent": {"Sc 3d": 57, "La 5d": 30, "La 4f": 7, "Ba 5d": 3, "O 2p": 1, "the rest": 1}}, "ground_state": {"method": "r²SCAN", "program": "our DFT code", "energy_above_hull_meV_per_atom": 0, "magnetic_order": "none"}, "notes_on_the_results": {"notes": ["The highest energy at which Ba 5p holds most of the states is −10.35 eV, and the next band begins 6.95 eV above that."]}, "run_times": {"this_property": ["Our DFT code, r²SCAN single point with density of states, 2 runs (48 atoms, 75 k-points, 300-point k-mesh for the density of states): 1.9 to 2.0 min each on 16 vCPUs (AMD EPYC).", "Of these, the runs added for the analysis of the shells (methods run: r²SCAN) used 32 vCPU-minutes.", "Of these, the runs added for the analysis of the band edges (methods run: r²SCAN) used 31 vCPU-minutes.", "A calculation may also rest on runs that weren't added for it."]}}